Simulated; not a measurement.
{"material": "amorphous P₁₃Te₆₅Se₂₂", "family": "selector and phase-change alloys", "design": {"base": "Te", "second": "Se", "second_percent": 22, "third": "P", "third_percent": 13, "fourth": null, "fourth_percent": 0}, "nominal_atomic_percent": {"P": 13.0, "Se": 22.0, "Te": 65.0}, "method": "A learned potential (a NEP) cooled 6 melts of about 100 atoms (starting temperature 1200 K) at 0.7 K/ps, under 0.3 GPa, and another, PET-MAD, annealed them. r²SCAN+rVV10 then relaxed each glass's atoms and volume at 0 K. The melts were cooled under a load, which was chosen to bring six trial glasses near their measured densities. So fast a quench leaves more disorder than a real glass has, and the composition may really crystallise or unmix. VASP then calculated the cells in r²SCAN+rVV10 at one k-point, without spin. A cell counts as relaxed if no force is over 0.15 eV/Å. A learned potential proposes how the ions follow a strain or a field, and directions in which it slides are pinned. That can leave one cell's modulus a fifth too high. The moduli are Voigt's averages, an upper bound. Neighbours are counted within 0.4 Å of the sum of their covalent radii but not across four-membered rings, and their means are over the atoms. The mean bond length averages each kind of bond's median. The formation energy is from the elements' crystals and molecules, whose runs had their own cutoff and k-meshes, with no correction. The electrons' responses are plain r²SCAN's. The spectrum is of independent electrons on a finer mesh, with the empty bands raised by HSE06's shift. Tauc's line is fitted where α is 100,000 to 400,000 per cm. The index is at 1550 nm, from that spectrum alone. The index leaves out the defects' absorption, below the Tauc gap or under 0.25 eV in r²SCAN. A nearly gapless cell's index can be a fifth from the others'.", "check_against_measurements": {"summary": "Against measurements on chalcogenide films and glasses, this method's mean error, and its root-mean-square error in a change, were: density 3% low and 4% (32 cases, and 1 with no value); Young's modulus 14% low and 20% (32 cases); index 7% high and 11% (18 cases); dielectric constant κ 4% high and 24% (8 cases, and 2 with no value); Tauc gap 22% low and 29% (27 cases). Over amorphous materials of all sorts, they were 1% high and 2% for 50 bond lengths, and 1% high and 13% for 53 coordination numbers. Between like materials the Tauc gap did no better than predicting no change. There were too few cases to judge dielectric constant κ. No formation energy or thermal conductivity was compared.", "properties": {"density": {"bar": "met", "least_change_taken_as_resolved": "10%"}, "Young's modulus": {"bar": "missed, with an error in a change of 20%, against a bar of 13% and 44% for predicting no change", "least_change_taken_as_resolved": "22%"}, "refractive index": {"bar": "missed, with an error in a change of 11%, against a bar of 3.5% and 22% for predicting no change", "least_change_taken_as_resolved": "13%"}, "mean bond length": {"bar": "missed, with an error in a change of 2.7% among films, against a bar of 2% and 22% for predicting no change", "least_change_taken_as_resolved": "4%"}, "mean coordination number": {"bar": "missed, with an error in a change of 13% (15% among films), against a bar of 10% and 69% for predicting no change", "least_change_taken_as_resolved": "17%"}}, "failed": {"Tauc gap, between like materials": "an error in a change of 29%, against a bar of 9% and 24% for predicting no change"}}, "remarks": ["Tauc's line is fitted to the cells' mean r²SCAN spectrum of independent electrons, raised by that much, where α is 100,000 to 400,000 cm⁻¹."], "density_g_per_cm3": {"mean": 5.173, "standard_error": 0.022, "cells": 6}, "youngs_modulus_gpa": {"mean": 18.953, "standard_error": 0.922, "cells": 6}, "refractive_index": {"mean": 4.397, "standard_error": 0.085, "cells": 4}, "tauc_gap_ev": {"mean": 0.636, "standard_error": 0.086, "cells": 4}, "mean_coordination": {"mean": 2.292, "standard_error": 0.018, "cells": 6}, "mean_bond_length_angstrom": {"mean": 2.644, "standard_error": 0.003, "cells": 6}, "formation_energy_ev_per_atom": {"mean": 0.108, "standard_error": 0.004, "cells": 6}, "reuss_lower_bound_on_youngs_modulus_gpa": 16.392, "neighbours": {"P": {"P": {"number": 0.769, "median_distance_angstrom": 2.239}, "Se": {"number": 1.846, "median_distance_angstrom": 2.289}, "Te": {"number": 0.551, "median_distance_angstrom": 2.541}}, "Se": {"P": {"number": 1.083, "median_distance_angstrom": 2.289}, "Te": {"number": 0.797, "median_distance_angstrom": 2.638}}, "Te": {"P": {"number": 0.11, "median_distance_angstrom": 2.541}, "Se": {"number": 0.27, "median_distance_angstrom": 2.638}, "Te": {"number": 1.872, "median_distance_angstrom": 2.832}}}, "spectrum": {"note": "Near and below the gap it includes the defect states that so fast a quench leaves.", "photon_energy_ev": [0.1, 0.6, 1.1, 1.6, 2.1, 2.6, 3.1, 3.6], "epsilon_2": [0.0, 10.027, 7.231, 12.263, 17.275, 17.716, 15.576, 11.959]}, "notes_on_the_results": {"remarks": ["Cell 1 gave no response to a field. Its Born charges missed their sum rule by over 0.1 e an atom, as a stalled run's can, and it is left out.", "Cell 2 gave no response to a field. Its gap in r²SCAN is under 0.25 eV, which is too narrow for a finite field.", "Cell 3 gave no response to a field. Its gap in r²SCAN is under 0.25 eV, which is too narrow for a finite field.", "Cell 4 gave no response to a field. Its gap in r²SCAN is under 0.25 eV, which is too narrow for a finite field.", "HSE06's highest filled and lowest empty levels at Γ, which may be a defect's, lie 0.56, 0.30, 0.35, 0.40 eV apart in the cells. It puts the six levels on each side of the gap 0.29 eV further apart, on average, than r²SCAN does.", "The cells' own indices are 4.417, 4.383, 4.613, 4.198, and those cells' mean density is 5.194 g/cm³.", "These cells' mean spectrum absorbs at the index's wavelength (α is about 70,000 cm⁻¹), so that figure is the real part."]}, "run_times": ["melt and quench on a learned NEP in LAMMPS, and an anneal on PET-MAD-S 1.6, 6 runs (98 to 105 atoms): 644 to 1,158 s each on 4 vCPUs (AMD EPYC, Intel Xeon).", "r²SCAN+rVV10 relaxation in VASP, 6 runs (98 to 105 atoms): 1,642 to 2,902 s each on 16 vCPUs (AMD EPYC, Intel Xeon).", "r²SCAN response to a field in VASP (105 atoms): 9,366 s on 16 vCPUs (AMD EPYC).", "r²SCAN+rVV10 elastic constants in VASP, 6 runs (98 to 105 atoms): 1,406 to 2,212 s each on 16 vCPUs (AMD EPYC, Intel Xeon).", "HSE06 levels in VASP, 4 runs (98 to 105 atoms): 261 to 454 s each on 16 vCPUs (AMD EPYC).", "r²SCAN optical spectrum in VASP, 4 runs (98 to 105 atoms): 839 to 1,121 s each on 16 vCPUs (AMD EPYC).", "r²SCAN response to a field in VASP, with no result, 3 runs: 97 to 141 s each on 16 vCPUs (AMD EPYC)."]}